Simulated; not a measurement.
{"formula": "Ca2Rh4InAs3", "space_group": "P-4m2", "property": "relaxed structure and formation energy", "method": {"name": "r²SCAN", "program": "dft", "known_error": "On compounds other than oxides and halides in our tests, it missed measured formation enthalpies by 0.06 eV per atom and volumes by 1.6% on average. Its competing phases and elements may have used any of our builds. Put on one zero, their energies agreed within 0.13 meV per atom in nine of ten, but about one magnetic run in fifty ended in another state."}, "notes": ["A learned potential took the relaxation's first steps, and DFT finished it. No distortion of lower symmetry was looked for, except any that an order of spins or orbitals brings, so the crystal may be unstable against one.", "The hull is built from a list of measured and predicted phases of these elements, in the same method. Most of those were relaxed by a learned potential and then loosely by DFT, which in a few left the potential's cell as it was.", "In our tests the cohesive energies of 22 transition metals missed by 0.4 eV per atom on average, and a compound carries its elements' errors in proportion.", "The states at the Fermi level are averaged over about 0.1 eV.", "A label such as Rh1 counts that element's sites, in the structure's order.", "Our list of phases has no other structure of this formula, so none was compared."], "structure": {"cell": {"a": 4.147, "c": 10.691}, "sites": [["Ca", "2g", 0, 0.5, 0.2435], ["Rh", "1a", 0, 0, 0], ["Rh", "1b", 0.5, 0.5, 0], ["Rh", "2g", 0, 0.5, 0.6494], ["In", "1c", 0.5, 0.5, 0.5], ["As", "1d", 0, 0, 0.5], ["As", "2g", 0, 0.5, 0.8707]], "relaxed_in": "r²SCAN", "before_relaxation": {"source": "a calculated one from the Alexandria database", "space_group": "P-4m2", "cell": {"a": 4.172, "c": 10.849}, "sites": [["Ca", "2g", 0, 0.5, 0.2426], ["Rh", "1a", 0, 0, 0], ["Rh", "1b", 0.5, 0.5, 0], ["Rh", "2g", 0, 0.5, 0.6503], ["In", "1c", 0.5, 0.5, 0.5], ["As", "1d", 0, 0, 0.5], ["As", "2g", 0, 0.5, 0.8709]]}}, "values": {"formation_energy_eV_per_atom": -0.788, "energy_above_hull_meV_per_atom": 82, "cohesive_energy_eV_per_atom": 4.48, "band_gap_eV": 0.0, "states_at_fermi_level_per_eV_per_atom": 0.38, "unenhanced_sommerfeld_coefficient_mJ_per_K2_per_mol_of_atoms": 0.9, "density_g_per_cm3": 7.51, "volume_Å3_per_atom": 18.38, "magnetic_order": "none", "dimensions_of_bonding": 3, "is_polar": false, "nearest_neighbours_Å": {"Rh–As": 2.37, "Rh–In": 2.62, "Ca–Rh": 3.15}, "neighbours": {"Ca": "8 Rh (4 at 3.15 and 4 at 3.33 Å), 6 As (4 at 3.18 and 2 at 3.44 Å) and 2 In at 3.44 Å [CaAs₆ trigonal prism; 1 more As at 3.99 Å]", "Rh1 and Rh2": "4 As at 2.49 Å, 4 Rh at 2.93 Å and 4 Ca at 3.33 Å [RhAs₄ tetrahedron]", "Rh3": "3 As (1 at 2.37 and 2 at 2.62 Å), 2 In at 2.62 Å and 4 Ca at 3.15 Å", "In": "4 Rh at 2.62 Å, 4 As at 2.93 Å and 4 Ca at 3.44 Å", "As1": "4 Rh at 2.62 Å, 4 In at 2.93 Å and 4 Ca at 3.44 Å", "As2": "5 Rh (1 at 2.37 and 4 at 2.49 Å) and 4 Ca at 3.18 Å"}, "lowest_mixture_of_other_formulas": [{"formula": "Ca5Rh19As12", "space_group": "P-62m", "share_of_atoms": 0.618, "formation_energy_eV_per_atom": -0.804, "structure_is_by_analogy": true}, {"formula": "Ca11InAs9", "space_group": "Iba2", "share_of_atoms": 0.211, "formation_energy_eV_per_atom": -1.328, "structure_is_by_analogy": true}, {"formula": "Rh5In6", "space_group": "P-3m1", "share_of_atoms": 0.163, "formation_energy_eV_per_atom": -0.512, "structure_is_from": "our own calculations"}, {"formula": "Ca3InAs3", "space_group": "Pnma", "share_of_atoms": 0.008, "formation_energy_eV_per_atom": -1.191, "structure_is_by_analogy": true}], "energy_above_that_mixture_meV_per_atom": 82}, "notes_on_the_results": {"notes": ["Through its 6 As, Ca shares faces with 2 Ca, edges with 2 Ca, 9 Rh and 2 In, and corners with 8 Ca (Ca–As–Ca 130 to 135°), 10 Rh and 4 In. Through their 4 As, Rh1 and Rh2 each share edges with 4 Ca and 4 Rh, and corners with 8 Ca and 8 Rh (Rh–As–Rh 113 to 124°). Through its 3 As, Rh3 shares edges with 5 Ca and 2 In, and corners with 2 Ca, 10 Rh (Rh–As–Rh 105 to 124°) and 4 In. Through its 4 As, In shares edges with 4 Ca, 4 Rh and 4 In, and corners with 8 Ca, 8 Rh and 4 In (In–As–In 180°).", "The formation energy is relative to fcc Ca, fcc Rh, tetragonal In and black As (not its usual form).", "No lower state came from starting with parallel spins."]}, "run_times": {"relaxation_and_ground_state": ["The learned potential PET-MAD, first guess at the structure, which DFT may not use (10 atoms): 17 s on 4 vCPUs (AMD EPYC).", "r²SCAN single point, 5 runs (10 atoms): from 9 s (196 k-points, light settings) to 19 s (486 k-points) on 4 vCPUs (AMD EPYC), summing to 75 s.", "r²SCAN relaxation (10 atoms, 196 k-points, 6 steps): 21 s on 4 vCPUs (AMD EPYC).", "r²SCAN single point with band energies (10 atoms, 256 k-points, bands at 126 k-points): 19 s on 16 vCPUs (Intel Xeon).", "Together these used 13 vCPU-minutes."]}}